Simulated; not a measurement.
{"formula": "AgAuTe4", "space_group": "P2/c", "property": "the optical frequencies, with the atoms that move in each", "method": {"name": "lattice dynamics at Γ, starting from the crystal as relaxed in vdW-DF3-opt2", "program": "VASP 6.6.1", "run_in": "vdW-DF3-opt2", "as_run": ["VASP calculated the vibrations at Γ from displacements in vdW-DF3-opt2, for the relaxed crystal."], "in_general": "The harmonic frequencies at the zone centre of the primitive cell are calculated in the ground state's own method and magnetic order, for a metal or an insulator. They leave out the longitudinal shift, anharmonicity and the rest of the zone, so they can't show that a crystal is stable. Against 15 or more crystals' measurements, r²SCAN's and HSE06's highest frequency was typically 2 or 3% off, more if soft. Our DFT code gives the force constants, or VASP the forces on displaced atoms, from which our own scripts take them. The scripts impose the crystal's symmetry and the acoustic sum rule, and find the modes."}, "notes": ["VASP calculated the vibrations at Γ from displacements in vdW-DF3-opt2, for the relaxed crystal."], "structure": {"cell": {"a": 8.928, "b": 4.429, "c": 10.22, "beta": 124.37}, "sites": [["Ag", "2e", 0, 0.0112, 0.25], ["Au", "2b", 0.5, 0.5, 0], ["Te", "4g", 0.1974, 0.4773, 0.2016], ["Te", "4g", 0.3109, 0.079, 0.049]], "relaxed_in": "vdW-DF3-opt2", "starting_structure": "a measured one from the Crystallography Open Database"}, "values": {"lowest_optical_vibration_at_Γ_in_cm⁻¹": 46, "highest_vibration_at_Γ_without_the_longitudinal_shift_in_cm⁻¹": 162}, "notes_on_the_results": {"notes": ["Optical vibrations at Γ in cm⁻¹, each with the element that has the largest share of its kinetic energy: 46 (49% Te), 47 (85% Te), 48 (54% Te), 49 (54% Ag), 55 (53% Ag), 56 (60% Au), 57 (66% Te), 58 (57% Te), 61 (87% Te), 62 (36% Te), 63 (36% Au), 71 (48% Te), 72 (64% Te), 91 (71% Te), 91 (99% Te), 94 (56% Te), 94 (77% Te), 101 (69% Te), 103 (95% Te), 106 (92% Te), 119 (99% Te), 121 (100% Te), 123 (99% Te), 125 (99% Te), 129 (87% Te), 133 (100% Te), 144 (100% Te), 149 (48% Te), 150 (54% Te), 157 (62% Ag), 160 (47% Te), 162 (53% Au), 162 (53% Au).", "Each element's frequency in cm⁻¹, if one of its atoms moved in every primitive cell, all in step, with the other atoms held, as a root mean square over sites and directions: Ag 94, Au 102 and Te 103. The root mean square of all the frequencies at Γ, with the three acoustic ones as zero, is 102 cm⁻¹."]}, "run_times": {"this_calculation": ["VASP, vdW-DF3-opt2 forces in one displaced cell for Γ phonons, 18 runs (12 atoms, 270 k-points): 5.9 to 14 min each on 16 vCPUs, summing to 2.9 h."]}}